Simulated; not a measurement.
{"formula": "PdIn4", "space_group": "P4/mmm", "property": "optical response and colour of a metal", "method": {"name": "r²SCAN", "program": "dft", "known_error": "In our tests on 21 metals, its reflectance near 633 nm missed the measured one by 4 percentage points in the median, but by 19 to 28 in copper, TiN and AuAl₂, and in an earlier test by 38 in VN."}, "notes": ["The spectrum is that of independent particles, without local fields or spin–orbit coupling. The free electrons' damping isn't calculated, but taken as 0.1 eV. The transitions between bands are smeared by 0.1 eV, and their lifetimes, which would smooth peaks and dips, are left out.", "A reflectance is a flat surface's at normal incidence, and the colour is that of its mirror reflection in daylight. They and ε are means over polarisations. The film is free-standing and has that mean ε, and the sunlight is AM1.5G. The sphere is far smaller than the wavelength, and a value for a range is a mean over photon energy.", "The lowest plasmon is taken as the first energy at which ε₁ rises through zero with an ε₂ under 2, or under 5 if that zero is sharp. The strongest peak of energy loss can lie far higher. Over 8 eV ε₁ often grazes zero, so the plasmon can be many eV wide, and another zero could have counted. Its energy hasn't been tested against measurement."], "structure": {"cell": {"a": 4.497, "c": 6.115}, "sites": [["Pd", "1a", 0, 0, 0], ["In", "4i", 0, 0.5, 0.2611]], "relaxed_in": "r²SCAN", "starting_structure": "a calculated one from the Alexandria database"}, "values": {"unscreened_plasma_energy_of_free_electrons_eV": 7.33, "least_unscreened_plasma_energy_over_polarisations_eV": 7.16, "polarisation_of_plasmon_and_onset": "none, as they are those of the mean ε", "lowest_plasmon_eV": 11.36, "interband_onset_eV": null, "reflectance_percent": {"450 nm": 77, "550 nm": 75, "633 nm": 78, "650 nm": 78}, "permittivity_at_633_nm": {"ε1": -22, "ε2": 18}, "interband_ε2": {"0.5 eV": 91, "0.75 eV": 53, "1 eV": 27, "1.25 eV": 23, "1.5 eV": 25, "2 eV": 16, "3 eV": 5.8, "5 eV": 3.9}, "plasmonic_quality_−ε1/ε2_at_633_nm": 1.2, "colour_CIELAB": {"L*": 90, "a*": 1, "b*": -1, "C*": 2}, "sunlight_absorbed_by_an_opaque_piece_percent": 21, "daylight_through_a_10_nm_film_percent": 22, "width_of_hyperbolic_range_eV": 0.0, "absorption_of_a_small_sphere_in_water_um2_per_um3": {"400 to 700 nm": 12, "700 to 1350 nm": 3.0}, "mean_interband_ε2_from_800_to_2500_nm": 39}, "ground_state": {"method": "r²SCAN", "program": "dft", "energy_above_hull_meV_per_atom": 51, "magnetic_order": "none"}, "notes_on_the_results": {"notes": ["The free electrons' plasma energy is 7.33 eV (7.2 across c and 7.7 along c). With the transitions between bands, the lowest plasmon lies at 11.36 eV, where the mean ε₁ rises through zero and ε₂, with the free electrons' part, is 0.68.", "Up to 8 eV, the mean ε₂ of the transitions between bands has a local peak of 4.1 at 5.2 eV. It is already over 1 at 0.3 eV, the lowest energy that is looked at, so no onset is given. A clear window, in which it stays under 1 just above the plasmon, is looked for only where the plasmon lies under 5 eV.", "At 633 nm, depending on the polarisation, it reflects 77% across c and 81% along c, a contrast of 4 points.", "The absorption of a small sphere of it in water has no strong, clear peak between 0.5 and 5 eV, but rises to 131 μm² per μm³ by 5 eV. The sphere's plasmon needs ε₁ near −3.5 and a small ε₂.", "The remaining notes are on the crystal's structure and ground state.", "The crystal's relaxation began in space group P4/nbm with 10 atoms in the primitive cell, and ended within 0.03 Å of the higher symmetry of space group P4/mmm."]}, "run_times": {"this_property": ["r²SCAN single point with independent-particle optics (5 atoms, 490 k-points, 245-point k-mesh for the optics, 77 bands, k·p interpolation between the k-points): 41 s on 4 vCPUs (AMD EPYC)."]}}